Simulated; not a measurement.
{"material": "amorphous Sr₃₁B₂₈Al₂₃Si₁₈ oxynitride with 42% N", "nominal_atomic_percent": {"Al": 10.52, "B": 12.81, "N": 22.79, "O": 31.47, "Si": 8.23, "Sr": 14.18}, "how_its_cells_were_made": "The learned potential PET-MAD-S 1.6 cooled 6 melts of about 98 atoms (starting temperature 3600 to 4300 K) at 100 to 120 K/ps, with its pressure corrected to DFT's, to 45% of their starting temperature, and then to 300 K in a few ps. VASP, in r²SCAN+rVV10 without spin, then relaxed each glass's atoms and volume at 0 K. Springs kept the hot anions from pairing. So fast a quench leaves more disorder than a real glass has, and the composition may really crystallise or unmix.", "caution": "Some of these results are doubtful; see the notes after them.", "cell": "Number 3 of 6. One cell's values scatter about the glass's.", "atoms_in_the_cell": {"Al": 11, "B": 13, "N": 22, "O": 31, "Si": 7, "Sr": 14}, "structure": {"method": "A learned potential's quench, last relaxed in r²SCAN+rVV10 by our DFT code.", "cubic_cell_side_angstrom": 10.926, "positions_angstrom": {"Al": [[9.54, 3.62, 5.48], [2.16, 9.0, 6.19], [9.51, 6.43, 4.14], [1.81, 10.39, 3.57], [6.64, 8.38, 9.79], [7.84, 1.17, 3.54], [1.46, 3.39, 6.95], [4.84, 10.61, 10.56], [10.75, 2.13, 3.71], [3.32, 1.62, 1.55], [1.03, 4.37, 3.84]], "B": [[0.87, 4.71, 9.69], [5.44, 6.26, 6.18], [3.23, 9.83, 1.76], [0.72, 8.01, 4.33], [3.5, 9.65, 8.41], [2.28, 9.06, 10.53], [5.87, 4.42, 0.7], [7.79, 10.05, 5.59], [4.89, 2.09, 3.93], [10.11, 8.86, 5.94], [5.68, 2.23, 10.88], [10.07, 0.9, 10.18], [8.57, 7.27, 10.67]], "N": [[8.43, 7.9, 9.51], [6.38, 10.24, 6.0], [8.89, 9.48, 6.38], [5.87, 7.7, 1.9], [7.04, 1.86, 10.53], [0.56, 3.84, 8.52], [8.61, 6.73, 0.95], [10.27, 7.95, 4.85], [0.57, 3.2, 2.5], [5.61, 7.57, 5.7], [0.37, 4.41, 0.07], [0.43, 3.29, 5.3], [10.7, 1.61, 0.29], [3.65, 9.25, 0.49], [4.71, 1.28, 0.45], [8.94, 2.47, 4.12], [2.37, 9.21, 9.14], [5.33, 3.71, 10.63], [3.79, 9.15, 7.08], [4.78, 2.86, 5.12], [6.55, 9.99, 10.67], [6.56, 4.98, 1.7]], "O": [[0.97, 8.77, 3.19], [8.73, 4.43, 9.39], [0.11, 5.85, 3.44], [7.88, 6.64, 3.42], [3.58, 9.46, 3.01], [2.31, 2.57, 0.53], [4.87, 5.41, 5.19], [0.31, 0.46, 3.67], [9.01, 10.91, 10.59], [5.85, 5.64, 7.35], [3.77, 1.74, 3.22], [3.0, 4.31, 6.76], [3.43, 6.63, 1.18], [4.25, 10.75, 8.89], [2.75, 4.67, 4.11], [1.1, 8.78, 0.23], [8.13, 10.56, 4.34], [10.37, 0.7, 8.85], [2.34, 0.01, 1.78], [5.26, 7.33, 10.22], [1.56, 5.91, 9.53], [9.09, 3.3, 7.16], [0.39, 9.16, 6.72], [1.86, 7.67, 5.08], [2.02, 1.74, 7.24], [2.25, 10.49, 5.25], [10.03, 5.9, 7.67], [6.3, 8.67, 8.11], [6.14, 1.64, 3.53], [8.84, 5.2, 5.22], [7.87, 0.39, 1.91]], "Si": [[0.74, 2.96, 0.85], [5.51, 8.92, 6.7], [4.61, 7.65, 0.77], [7.51, 0.37, 0.3], [9.87, 4.39, 8.22], [7.19, 6.62, 1.94], [3.76, 4.18, 5.32]], "Sr": [[4.03, 0.8, 6.37], [7.99, 10.6, 8.37], [10.33, 10.16, 1.67], [8.88, 3.86, 0.7], [8.03, 6.98, 7.05], [0.03, 0.66, 6.4], [0.17, 7.79, 8.81], [3.8, 6.97, 3.67], [1.01, 6.5, 1.19], [1.81, 1.16, 9.49], [3.87, 5.6, 9.1], [6.85, 4.24, 4.12], [6.07, 9.7, 3.32], [6.87, 3.52, 8.46]]}}, "density": {"method": "The volume that VASP's r²SCAN+rVV10 gave after the learned potential's quench.", "known_error": "It was 4% from the measured density (root mean square) in 45 oxide glasses and dense films.", "g_per_cm3": 3.39}, "thermal_conductivity": {"method": "Calculated by the harmonic theory of Allen and Feldman, in r²SCAN+rVV10 without spin, by our plane-wave PAW DFT code. That relaxed the cell's atoms again at its volume, to 0.003 eV/Å, and found its force constants by perturbation theory, at 500 eV and Γ. They were interpolated to 4×4×4 wavevectors, with the long-ranged forces of the Born charges. A mode's diffusivity sums its couplings to the others by the heat flux, and we gave that sum's delta function a Gaussian's standard deviation of 1.4 meV, which is four spacings of the lower half of the modes. The modes have Bose–Einstein statistics, and the structure is frozen at every temperature. Anharmonicity, the long free paths of sound waves, any electrons' heat and a film's interfaces are left out.", "known_error": "It usually reads low, and it failed its check on films. For about 55 bulk oxide glasses at room temperature, it gave a median 0.8 of the measured value, and 0.65 to 1.1 for eight in ten. About a quarter of those were measured as diffusivities, which we multiplied by our own heat capacities. For 19 oxide and nitride films the median was 0.8 too, but that range was 0.5 to 1.6, and it predicted the changes between one laboratory's films no better than assuming none. In–Zn and In–Ga–Zn oxides read 0.45 to 0.75, and no oxide of Hf or Zr could be checked. Other temperatures are nearly unchecked, and the cold values can be much lower still, as Si₃N₄'s was at 100 K.", "at_300_k_w_per_m_k": 0.675, "along_x_y_and_z_at_300_k_w_per_m_k": [0.701, 0.577, 0.748], "by_temperature_w_per_m_k": {"100 K": 0.356, "150 K": 0.482, "200 K": 0.569, "250 K": 0.631, "300 K": 0.675, "400 K": 0.734, "500 K": 0.769, "600 K": 0.791}}, "dielectric_response": {"method": "Perturbation theory in r²SCAN+rVV10 by our DFT code, on a shifted 2×2×2 mesh, with the ions' part from the harmonic modes at Γ. One soft mode can dominate that part in a cell.", "known_error": "These weren't themselves checked against measurements. In 356 oxide cells both constants were a median 2% above those of a method in VASP, whose static constant erred by about 25% against measured oxides. That one was 1.6 to 1.8 times too high for five of nine films with much La or Zr, and only 0.4 to 0.6 of the four highest measured constants, those of Nb₂O₅, SrTa₂O₆, LaLuO₃ and a bismuth borate.", "electronic_dielectric_constant": 3.22, "static_dielectric_constant": 9.34, "mean_born_charges_e": {"Al": 2.6, "B": 1.88, "N": -2.21, "O": -1.94, "Si": 3.07, "Sr": 2.45}}, "notes_on_the_results": {"caution": ["In this cell, as last relaxed in r²SCAN+rVV10 by our DFT code, boron has only two neighbours within 2 Å at 2 of 13 sites. The learned potential's fast quench often leaves such atoms, which a real glass needn't have. In r²SCAN+rVV10, cells with them typically have a harmonic mode at 1,800 to 2,100 cm⁻¹, which cells without them lack."]}, "run_times": ["r²SCAN+rVV10 relaxation, perturbation theory with a field and Allen–Feldman sums in our DFT code (98 atoms): 439 s on 16 vCPUs (AMD EPYC)."]}